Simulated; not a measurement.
{"formula": "Sr3Ag4Ga4", "space_group": "Immm", "property": "magnetic ground state among collinear orders", "method": {"name": "r²SCAN", "program": "dft", "known_error": "On metals with no moment on V to Ni or in an f shell in our tests, it told rightly whether a magnet has a net moment or is an antiferromagnet in 4 of 7, gave moments to 7 of 18 that have no magnetic order, and made weak magnets' moments several times too large. Its competing phases and elements may have used any of our builds. Put on one zero, their energies agreed within 0.13 meV per atom in nine of ten, but about one magnetic run in fifty ended in another state."}, "notes": ["The moments are spins alone, and a site's is that within a sphere whose radius is about 0.4 of its atom's shortest bond.", "A label such as Ga1 counts that element's sites, in the structure's order."], "caution": "Some of these results are doubtful; see the notes after them.", "structure": {"cell": {"a": 4.443, "b": 4.581, "c": 26.226}, "sites": [["Sr", "2a", 0, 0, 0], ["Sr", "4j", 0.5, 0, 0.3518], ["Ag", "4i", 0, 0, 0.2497], ["Ag", "4j", 0.5, 0, 0.0978], ["Ga", "4i", 0, 0, 0.4516], ["Ga", "4j", 0.5, 0, 0.1979]], "relaxed_in": "r²SCAN", "starting_structure": "a calculated one from the Alexandria database"}, "values": {"magnetic_order": "antiferromagnetic", "kind_of_order_is_decided_in_this_method": true, "net_moment_μB_per_formula_unit": 0.0, "site_moments_μB": {"Ga1": [0.06, -0.06]}, "list_of_orders": [{"order": "the ground state's order", "energy_meV_per_magnetic_atom": -12.9}, {"order": "no moments", "energy_meV_per_magnetic_atom": 0}]}, "ground_state": {"method": "r²SCAN", "program": "dft", "energy_above_hull_meV_per_atom": 54}, "notes_on_the_results": {"notes": ["By their coarse meshes of k-points, the list's energies can be several meV off.", "Spins are opposed in all of the Ga1–Ga1 pairs at 2.54 Å. Only some starts reach its moments, and DFT often gives such a metal moments that the real one lacks, so this one's may not be real.", "This is the lowest state found from eight collinear starts. The list's distances and energies, per magnetic atom, are from rougher runs with fewer k-points, on the structure relaxed from parallel spins. With the two compared states relaxed and with the full k-points, this state lies 5.9 meV per magnetic atom below the state without moments. The atoms that count as magnetic here are half of the Ga."]}}